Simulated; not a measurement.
{"formula": "HgGaSCl", "space_group": "P3m1", "property": "spin–orbit splittings at the band edges", "method": {"name": "r²SCAN with spin–orbit coupling", "program": "dft", "known_error": "In our tests on 11 semiconductors with no atom heavier than tellurium, r²SCAN's split-off energies were typically 5% under the measured ones (in Carrier and Wei, arXiv:cond-mat/0403409), while its gaps are usually too narrow, and its spin splittings have had only one test against measurement (Sakano et al., arXiv:1205.3005)."}, "notes": ["The bands, and so the gap, were made self-consistent with spin–orbit coupling, with no atom moved.", "The remaining notes are on the crystal's structure and ground state.", "Without spin–orbit coupling, a narrow gap in r²SCAN+rVV10 of a compound of Sb, Te, Hg or Tl can be too wide as well as too narrow."], "caution": "The crystal's structure or ground state is in some doubt; see the notes after the results.", "values": {"r²SCAN_gap_without_the_coupling_eV": 1.2, "r²SCAN_gap_with_the_coupling_eV": 1.2, "valence_top_at": "H", "conduction_bottom_at": "A", "valence_spin_splitting_meV": 4, "conduction_spin_splitting_meV": 0, "conduction_spin_splitting_coefficient_α_eV_Å": "under 0.05"}, "structure": {"cell": {"a": 3.598, "c": 9.105}, "sites": [["Hg", "1a", 0, 0, 0], ["Ga", "1b", "1/3", "2/3", 0.4478], ["S", "1c", "2/3", "1/3", 0.3368], ["Cl", "1b", "1/3", "2/3", 0.681]], "relaxed_in": "r²SCAN+rVV10", "starting_structure": "a calculated one from the Alexandria database"}, "ground_state": {"method": "r²SCAN+rVV10", "program": "dft", "energy_above_hull_meV_per_atom": 57, "magnetic_order": "none"}, "notes_on_the_results": {"notes": ["Without the coupling, neither edge is a threefold level that lies clear of the other bands, so no split-off energy is given.", "Spins at the valence edge: the band's two branches lie 3.6 meV apart. The edge is a valley away from the k-points at which time reversal makes them meet, so it has no linear coefficient. Of such points the band comes nearest to the edge at M, 399 meV lower, near which its branches part by 2αk, with α of 0.09 eV Å along [2 1 0] and next to nothing across it.", "Spins at the conduction edge: the band's two branches lie within 1 meV of each other. Near A they have no splitting that is linear in k, or one with a coefficient under 0.05 eV Å. The fit gives about 0.034, which is too small to be resolved here.", "The remaining notes are on the crystal's structure and ground state.", "The crystal's relaxation moved far from the starting structure.", "The crystal's relaxation began in space group Cm with 4 atoms in the primitive cell, and ended within 0.03 Å of the higher symmetry of space group P3m1."]}, "run_times": {"this_property": ["r²SCAN single point, 2 runs (4 atoms): 7 s (98 k-points) and 16 s (384 k-points) on 4 vCPUs (Intel Xeon).", "r²SCAN single point with band energies, 2 runs (4 atoms, 98 k-points): 8 s (bands at 25 k-points) and 17 s (bands at 165 k-points) on 4 vCPUs (Intel Xeon).", "r²SCAN+SOC single point with band energies (4 atoms, 98 k-points, with a search for the band edges over many further k-points): 12 s on 16 vCPUs (Intel Xeon).", "Together these used 6.4 vCPU-minutes."]}}